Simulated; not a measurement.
{"formula": "CeBi2Cu2O4S2", "space_group": "I4/mmm", "property": "plasma frequency and Fermi velocity", "method": {"name": "r²SCAN", "program": "The DFT code and BoltzTraP2 26.3.1", "known_error": "In our tests on 28 metals, its plasma frequencies missed the measured ones by 13% in the median and were mostly too high, most of all in the magnets Fe and FeSn, at 1.7 and 2.6 times the measured."}, "notes": ["BoltzTraP2 interpolated the bands from 853 irreducible k-points. The sums over the Fermi surface are at 300 K, without spin–orbit coupling, averaged over magnetic domains. The plasma frequency is Drude's, unscreened. All electrons are taken to have one mean free path λ, which isn't calculated. Correlations that make electrons heavier are left out.", "These are the figures of the magnetic order that is given, and can change much with that order.", "Where Ce's 4f states lie at the Fermi level, their correlation can make the real velocity and plasma frequency far lower.", "The remaining notes are on the crystal's structure and ground state.", "r²SCAN leaves the 4f electron of trivalent Ce at the Fermi level, which can make an insulator a metal. A partly filled 4f shell has several states in r²SCAN, and a calculation can end in one that is up to 0.1 eV per atom above the lowest. r²SCAN binds monovalent Cu in oxides too weakly against divalent Cu and the metal, by about 0.1 eV for each Cu atom in our test against measurement. So it makes Cu₂O unstable against CuO and Cu, though the real one is stable.", "Without a U, r²SCAN can turn an insulating oxide or halide with moments into a metal."], "caution": "The crystal's structure or ground state is in some doubt; see the notes after the results.", "values": {"plasma_frequency_eV": 0.88, "rms_fermi_velocity_1e5_m_per_s": 0.96, "resistivity_times_mean_free_path_1e-16_ohm_m2": 72.0, "lowest_plasma_frequency_eV": 0.23, "highest_plasma_frequency_eV": 1.07, "resistivity_times_mean_free_path_along_best_axis_1e-16_ohm_m2": 49.8, "resistivity_times_mean_free_path_along_worst_axis_1e-16_ohm_m2": 651, "spin_polarisation_of_current_percent": 93}, "structure": {"cell": {"a": 3.872, "c": 22.933}, "sites": [["Ce", "2a", 0, 0, 0], ["Bi", "4e", 0, 0, 0.3864], ["Cu", "4d", 0, 0.5, 0.25], ["O", "8g", 0, 0.5, 0.0606], ["S", "4e", 0, 0, 0.1896]], "relaxed_in": "r²SCAN", "starting_structure": "a calculated one from the Alexandria database"}, "ground_state": {"method": "r²SCAN", "program": "dft", "energy_above_hull_meV_per_atom": 10, "magnetic_order": "ferrimagnetic", "kind_of_order_is_decided_in_this_method": false}, "notes_on_the_results": {"notes": ["The plasma frequency is 1.07 eV in the ab plane and 0.23 along c, with a root mean square of 0.88.", "The resistivity times λ is 49.8 × 10⁻¹⁶ Ω m² in the ab plane and 651 along c, with a harmonic mean of 72.0.", "The mean plasma frequency is 0.87 eV for the spin of the positive moments and 0.17 eV for the spin of the negative moments, which add in squares. In these sums the two spins have 0.46 and 0.04 states per eV and atom, with root-mean-square velocities of 0.99 and 0.65 × 10⁵ m/s. With one relaxation time, the current's spin polarisation is 93%, in favour of the spin of the positive moments.", "The remaining notes are on the crystal's structure and ground state.", "The magnetic order is undecided, since the lowest states are too close to rank with confidence. DFT often gives a metal weak moments that the real one lacks, so this one's may not be real."]}, "run_times": {"this_property": ["r²SCAN single point with band energies, 6 runs (11 atoms, 630 k-points, spin-polarised): from 38 s (bands at 111 k-points) to 71 s (bands at 426 k-points) on 16 vCPUs (Intel Xeon), summing to 5.0 min.", "BoltzTraP2, band interpolation and Boltzmann transport, 3 runs (11 atoms, 11 bands): from 4 s (314 irreducible k-points) to 6 s (853 irreducible k-points) on 4 vCPUs (AMD EPYC), summing to 15 s.", "Together these used 82 vCPU-minutes."]}}